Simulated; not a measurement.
{"formula": "SrMg5In6", "space_group": "Cmmm", "property": "plasma frequency and Fermi velocity", "method": {"name": "r²SCAN", "program": "The DFT code and BoltzTraP2 26.3.1", "known_error": "In our tests on 28 metals, its plasma frequencies missed the measured ones by 13% in the median and were mostly too high, most of all in the magnets Fe and FeSn, at 1.7 and 2.6 times the measured."}, "notes": ["BoltzTraP2 interpolated the bands from 16830 irreducible k-points. The sums over the Fermi surface are at 300 K, without spin–orbit coupling. The plasma frequency is Drude's, unscreened. All electrons are taken to have one mean free path λ, which isn't calculated. Correlations that make electrons heavier are left out."], "values": {"plasma_frequency_eV": 6.24, "rms_fermi_velocity_1e5_m_per_s": 9.66, "resistivity_times_mean_free_path_1e-16_ohm_m2": 12.9, "lowest_plasma_frequency_eV": 5.91, "highest_plasma_frequency_eV": 6.51, "resistivity_times_mean_free_path_along_best_axis_1e-16_ohm_m2": 12.1, "resistivity_times_mean_free_path_along_worst_axis_1e-16_ohm_m2": 13.6}, "structure": {"cell": {"a": 4.686, "b": 14.117, "c": 8.861}, "sites": [["Sr", "2a", 0, 0, 0], ["Mg", "2d", 0, 0, 0.5], ["Mg", "4i", 0, 0.3207, 0], ["Mg", "4j", 0, 0.3314, 0.5], ["In", "4l", 0, 0.5, 0.2688], ["In", "8n", 0, 0.1717, 0.264]], "relaxed_in": "r²SCAN", "starting_structure": "a calculated one from the Alexandria database"}, "ground_state": {"method": "r²SCAN", "program": "dft", "energy_above_hull_meV_per_atom": 69, "magnetic_order": "none"}, "notes_on_the_results": {"notes": ["The plasma frequency is 6.51 eV along a, 6.29 along b and 5.91 along c, with a root mean square of 6.24. On their own k-mesh, these sums have 0.39 states per eV and atom at the Fermi level.", "The resistivity times λ is 12.1 × 10⁻¹⁶ Ω m² along a, 13.1 along b and 13.6 along c, with a harmonic mean of 12.9."]}, "run_times": {"this_property": ["r²SCAN single point with band energies, 23 runs (12 atoms, 144 k-points): from 11 s (bands at 56 k-points) to 79 s (bands at 2,104 k-points) on 16 vCPUs, summing to 18 min.", "BoltzTraP2, band interpolation and Boltzmann transport, 5 runs (12 atoms, 8 bands): from 9 s (56 irreducible k-points) to 38 s (2,240 irreducible k-points) on 4 vCPUs (Intel Xeon), summing to 86 s.", "BoltzTraP2, band interpolation and Boltzmann transport, 2 runs (12 atoms, 8 bands): 1.9 min (5,874 irreducible k-points) and 18 min (16,830 irreducible k-points) on 32 vCPUs.", "Together these used 15 vCPU-hours."]}}